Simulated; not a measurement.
{"formula": "Bi5S8", "space_group": "F-43m", "property": "magnetic moments under pressure", "method": {"name": "r²SCAN+rVV10, from cells of slightly less and more volume with the shape and atoms relaxed, at 0 K", "program": "dft", "known_error": "In our tests of r²SCAN on three strongly magnetic metals, the net moment's fall with pressure was within 12% of the measured one in two of them, but three times too small in YFe₂, and in 29 crystals whose d ln m/d ln V was 1 or more, another meta-GGA found no magnetic order in half, and typically differed by a factor of two in the rest."}, "notes": ["The values leave out spin–orbit coupling."], "caution": "The crystal's structure or ground state is in some doubt; see the notes after the results.", "structure": {"cell": {"a": 11.56}, "sites": [["Bi", "4a", 0, 0, 0], ["Bi", "16e", 0.3828, 0.3828, 0.3828], ["S", "16e", 0.1293, 0.1293, 0.1293], ["S", "16e", 0.6178, 0.6178, 0.6178]], "relaxed_in": "r²SCAN+rVV10", "starting_structure": "a calculated one from the Alexandria database"}, "values": {"log_moment_slope_with_log_volume": 0.43, "hydrostatic_bulk_modulus_GPa": 36.5}, "ground_state": {"method": "r²SCAN+rVV10", "program": "dft", "energy_above_hull_meV_per_atom": 138, "magnetic_order": "ferromagnetic", "kind_of_order_is_decided_in_this_method": false}, "notes_on_the_results": {"notes": ["With 2% less and more volume (steps of 0.02 in ln V), and the shape and atoms relaxed, in the same magnetic order, the pressure changes by +0.76 and −0.70 GPa, which is a bulk modulus of 36.5 GPa.", "The integral of the spin density's size, which is 0.08 μB per atom, changes by −0.86% when squeezed and by +0.86% when stretched, so d ln m/d ln V is 0.43. The net moment changes by −0.002 and +0.002 μB per formula unit.", "The remaining notes are on the crystal's structure and ground state.", "The magnetic order is undecided, since no order with opposed spins was tried. DFT often gives a metal weak moments that the real one lacks, so this one's may not be real."]}, "run_times": {"this_property": ["r²SCAN+rVV10 relaxation in a fixed cell, 3 runs (13 atoms, 6×6×6 k-mesh, spin-polarised): from 17 s (2 steps) to 29 s (5 steps) on 16 vCPUs (AMD EPYC), summing to 74 s."]}}